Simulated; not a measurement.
{"property": "core-level binding energies and their shifts (XPS)", "surface": "bare monoclinic HfO₂(001)", "species": "HfCl4 (hafnium tetrachloride), adsorbed whole. Its Hf is bonded to 2 O of the surface; 2 of its Cl are each bonded to 1 Hf of the surface; 1 of its Cl is bonded to 2 Hf of the surface. Within the slab 2 Hf–O bonds opened and 1 Hf–O bond formed.", "structure_from": "r²SCAN+rVV10 in our DFT code relaxed it, after a search with a learned potential. It's the lowest structure found in which the adsorbate stays whole, and its reactions, which may lead lower, weren't searched for. In that functional it lies at -4.39 eV from the clean slab and the free adsorbate.", "series": ["Core levels after adsorption of compounds of Hf on bare monoclinic HfO₂(001), changing the ligands", "Core levels after adsorption of the compounds MCl4 on bare monoclinic HfO₂(001), changing the central atom M", "Core levels after adsorption of HfCl4 on bare HfO₂, changing its form and face", "Core levels after adsorption of HfCl4 on monoclinic HfO₂(001), changing how the surface is ended"], "slab": "The slab was cut from the bulk crystal, with 4 trilayers, of which the lowest is held. Its back is bare and relaxed. Here its cell has 64 O, 33 Hf and 4 Cl in all, on 1.06 nm², which makes 0.95 of the added species per nm². The clean face is metastable, as a rearranged form of a slab of 96 atoms lies about 0.4 eV lower in r²SCAN+rVV10.", "definition": "A binding energy is the energy that takes one electron out of that atom's core shell, with the other electrons relaxed and the nuclei held, as in the main line of an X-ray photoelectron spectrum (XPS). It counts from the clean face's vacuum level, with the substrate's own lines held where they are on the clean face, as spectra are aligned in practice. A measured spectrum counts from the sample's Fermi level, and so lies several eV lower, so it's the distances between the lines here, the substrate's included, that compare with one. A shift is this line less the other, so that a positive one is a higher binding energy. Its initial-state part is the change in the depth of the shell's Kohn–Sham level without a hole, and its final-state part is the rest, which is negative where the hole is better screened. Satellites, multiplets and vibrations are left out.", "method": "Plane-wave PAW DFT in VASP 6.6.1, in r²SCAN, HSE06 and PBEsol, all on that one structure, with a cutoff of 450 eV, real-space projectors, Gaussian smearing of 0.05 eV, the Γ point, and the Coulomb kernel cut off across the vacuum. The PAW files are O, Hf_sv_GW and Cl_GW. Each energy is the difference of two self-consistent total energies, with and without the hole (ΔSCF). The hole is spherical and has no spin, and the rest of the core is frozen. The runs have no spin. The electron leaves the slab. Our own classical correction turns the thin slab, with a hole in every cell, into a thick solid with one hole. It treats the hole as a charge in a layered dielectric (after Komsa and Pasquarello, Phys. Rev. Lett. 110, 095505, 2013), whose permittivity is the slab's own answer to a field in r²SCAN. With a hole the bands' fillings are held, with few or no empty bands, so VASP's warnings of too few bands and of their order are expected. The energy is minimised until a step gains under 3 meV, or for at most 16 steps (twice, if those still gain over 30), in PBEsol from the ground state's orbitals, and then in each other functional from the last one's. That aims at the state which grows out of the ground state, though where the hole pulls an empty level down, electrons can drift into it. Charges are Bader's, from critic2, and count the hole's own. They're only a rough guide to a shift, since a hole makes its atom's basin swell, and the border between two atoms of one element moves easily. So a species' gain of Bader electrons overstates what the hole draws from the slab, most of all where its atom is bonded to the surface. A bond here is a distance within about 0.4 Å of the sum of two covalent radii.", "scale": "The calculation gives only differences, so each functional is made to match one measured line of each element, which no shift depends on: Hf 4f7/2 at 14.2 eV from the Fermi level in hafnium (as given by the X-Ray Data Booklet), with HSE06 made to match r²SCAN on HfCl4 gas instead; Cl 2p3/2 at 207.39 eV in HCl gas (as given by Beach, 1985); O 1s at 539.9 eV in H2O gas (as given by Ozaki et al., 2016). ", "known_errors": "Our lab check was on OH, water and small molecules on oxides, half of them on TiO₂. r²SCAN missed 14 measured shifts between two lines of one element in one sample by 0.30 eV on average, or 11% of their mean size (HSE06 by 0.31 eV and PBEsol by 0.29 eV), and by 1.1 at most, and had the right sign in 14 of the 14 of 0.2 eV or more. It missed 4 distances between lines of unlike elements by 0.34 eV on average, or 0.16% (HSE06 by 0.26 eV and PBEsol by 0.53 eV), and by 0.5 at most. That met our own marks. It had no case like this one, with such a species on this sort of substrate, so these values' errors may be larger. A transition metal's own line in a compound is less sure: r²SCAN missed 6 measured shifts of Ti, Cr, Fe and Co between gases by 0.45 eV on average, or 18% (HSE06 by 0.30 eV). The scale of Hf is set in a metallic crystal, and carries over to other materials less well. On such scales r²SCAN's binding energies of gases were off from measurements by -0.1 to +0.1 eV for Sn, -1.2 to -0.3 eV for Ti, -1.1 to -0.3 eV for Cr, +0.3 to +0.4 eV for Fe and +0.2 to +0.9 eV for Co (at most 0.3%), and no other element was tested. A distance between such a line and another element's has that error too, and shifts between like compounds should be surer. On the molecules by which we chose the PAW files, r²SCAN's shifts differed on average from those of all-electron PySCF, whose whole core relaxes, by 0.04 eV for Hf (2%; 3 molecules; 0.25 eV in the final-state part alone), 0.09 eV for Cl (3%; 7 molecules; 0.03 eV in the final-state part alone) and 0.03 eV for O (2%; 8 molecules; 0.05 eV in the final-state part alone). In tests on a few insulators and semiconductors, a line moved by 0.03 eV on average and 0.16 at most with the holes twice as far apart, at the same coverage (21 holes, in PBEsol); by 0.03 eV on average and 0.10 at most with a thicker slab (9 holes, in PBEsol); by 0.01 eV on average and 0.08 at most with a finer k-mesh (15 holes, in PBEsol); by 0.03 eV on average and 0.13 at most with a cutoff of 600 eV and exact projectors (9 holes, in r²SCAN). Between our thin slabs of one compound, the distance of the substrate's own lines from each other varies by up to about 0.4 eV (0.7 in SrTiO₃). No shift of a surface species from a free molecule was checked against measurements, and such a one also has the error of the face's vacuum level. The lines are for this coverage, and include the field of the species in the other cells. In three PBEsol tests outside metals, a quarter of the coverage moved a line by 0.14 to 0.37 eV, or 14 to 27% of the species' change to the vacuum level. A line also depends on its structure: bonds 0.02 Å shorter moved one molecule's Hf 4f by 0.22 eV.", "doubts_on_the_structure": ["It counts as whole, but has 1 Hf–Cl bond stretched by over 18%, and so has gone part of the way to a reaction."], "not_calculated": "The lines of 1 further sort of atom in or beside the species.", "substrate": {"about": "Its own lines are of a hole on one atom near the clean slab's middle, which is only 5 Å under its outermost atoms, moved by their initial-state shifts to the mean of that element's atoms there.", "binding_energy_eV": {"Hf 4f7/2": {"r²SCAN": 22.11, "HSE06": 22.1, "PBEsol": 21.76}, "O 1s": {"r²SCAN": 536.05, "HSE06": 536.04, "PBEsol": 536.18}}, "standard_deviation_of_those_atoms'_levels_in_r²SCAN_eV": {"Hf": 0.02, "O": 0.19}, "electronic_permittivity_in_the_slab's_middle_in_r²SCAN": 4.2, "change_of_the_vacuum_level_from_the_clean_face's_in_r²SCAN_eV": 0.84}, "lines": [{"line": "Hf 4f7/2", "atom": "Hf1", "which_is": "Hf in HfCl4, bonded to 4 Cl, and to 2 O of the surface", "atoms_like_it_with_itself": 1, "bond_lengths_ang": {"Cl": [2.35, 2.48, 2.58, 2.74], "surface O": [1.98, 2.01]}, "height_over_the_clean_face's_outermost_heavy_atom_ang": 1.4, "binding_energy_eV": {"r²SCAN": 22.41, "HSE06": 22.41, "PBEsol": 22.01}, "shifts": [{"from": "the substrate's own line", "eV": {"r²SCAN": 0.29, "HSE06": 0.31, "PBEsol": 0.26}, "initial-state_part_in_r²SCAN_eV": 0.22, "final-state_part_in_r²SCAN_eV": 0.07}, {"from": "free HfCl4's Hf bonded to 4 Cl", "eV": {"r²SCAN": -1.86, "HSE06": -1.86, "PBEsol": -1.87}, "initial-state_part_in_r²SCAN_eV": -0.64, "final-state_part_in_r²SCAN_eV": -1.22}], "in_r²SCAN": {"bader_charge_without_and_with_the_hole_e": [2.47, 2.52], "species'_gain_of_bader_electrons_with_the_hole": 0.42, "correction_for_the_hole's_images_already_included_eV": 3.3}}, {"line": "Cl 2p3/2", "atom": "Cl2", "which_is": "Cl in HfCl4, bonded to Hf, and to 2 Hf of the surface", "atoms_like_it_with_itself": 1, "bond_lengths_ang": {"Hf": [2.74], "surface Hf": [2.62, 2.98]}, "height_over_the_clean_face's_outermost_heavy_atom_ang": 0.6, "binding_energy_eV": {"r²SCAN": 205.02, "HSE06": 205.04, "PBEsol": 205.0}, "shifts": [{"from": "free HfCl4's Cl bonded to Hf", "eV": {"r²SCAN": -1.11, "HSE06": -1.11, "PBEsol": -1.14}, "initial-state_part_in_r²SCAN_eV": 0.29, "final-state_part_in_r²SCAN_eV": -1.4}], "in_r²SCAN": {"bader_charge_without_and_with_the_hole_e": [-0.7, 0.0], "species'_gain_of_bader_electrons_with_the_hole": 0.2, "correction_for_the_hole's_images_already_included_eV": 3.15}}, {"line": "Cl 2p3/2", "atom": "Cl3", "which_is": "Cl in HfCl4, bonded to Hf, and to Hf of the surface", "atoms_like_it_with_itself": 2, "bond_lengths_ang": {"Hf": [2.58], "surface Hf": [2.57]}, "height_over_the_clean_face's_outermost_heavy_atom_ang": 1.9, "binding_energy_eV": {"r²SCAN": 204.19, "HSE06": 204.21, "PBEsol": 204.24}, "shifts": [{"from": "free HfCl4's Cl bonded to Hf", "eV": {"r²SCAN": -1.94, "HSE06": -1.94, "PBEsol": -1.9}, "initial-state_part_in_r²SCAN_eV": -0.71, "final-state_part_in_r²SCAN_eV": -1.23}], "in_r²SCAN": {"bader_charge_without_and_with_the_hole_e": [-0.64, 0.06], "species'_gain_of_bader_electrons_with_the_hole": 0.21, "range_of_the_like_atoms'_initial-state_shifts_from_this_one_eV": [0.0, 0.19], "correction_for_the_hole's_images_already_included_eV": 3.32}}, {"line": "Cl 2p3/2", "atom": "Cl4", "which_is": "Cl in HfCl4, bonded to Hf", "atoms_like_it_with_itself": 1, "bond_lengths_ang": {"Hf": [2.35]}, "height_over_the_clean_face's_outermost_heavy_atom_ang": 3.7, "binding_energy_eV": {"r²SCAN": 203.75, "HSE06": 203.76, "PBEsol": 203.8}, "shifts": [{"from": "free HfCl4's Cl bonded to Hf", "eV": {"r²SCAN": -2.38, "HSE06": -2.39, "PBEsol": -2.34}, "initial-state_part_in_r²SCAN_eV": -1.31, "final-state_part_in_r²SCAN_eV": -1.07}], "in_r²SCAN": {"bader_charge_without_and_with_the_hole_e": [-0.62, 0.1], "species'_gain_of_bader_electrons_with_the_hole": 0.26, "correction_for_the_hole's_images_already_included_eV": 3.59}}, {"line": "Hf 4f7/2", "atom": "Hf5", "which_is": "surface Hf bonded to 4 O, and to 2 Cl of the species", "atoms_like_it_with_itself": 1, "bond_lengths_ang": {"O": [1.91, 1.96, 2.11, 2.17], "species Cl": [2.62, 2.8]}, "height_over_the_clean_face's_outermost_heavy_atom_ang": -0.8, "binding_energy_eV": {"r²SCAN": 22.41, "HSE06": 22.41, "PBEsol": 22.03}, "shifts": [{"from": "the substrate's own line", "eV": {"r²SCAN": 0.29, "HSE06": 0.31, "PBEsol": 0.28}, "initial-state_part_in_r²SCAN_eV": 0.2, "final-state_part_in_r²SCAN_eV": 0.09}], "in_r²SCAN": {"bader_charge_without_and_with_the_hole_e": [2.54, 2.65], "correction_for_the_hole's_images_already_included_eV": 3.03}}, {"line": "O 1s", "atom": "O6", "which_is": "surface O bonded to 2 Hf, and to Hf of the species", "atoms_like_it_with_itself": 1, "bond_lengths_ang": {"Hf": [2.02, 2.47], "species Hf": [2.01]}, "height_over_the_clean_face's_outermost_heavy_atom_ang": 0.1, "binding_energy_eV": {"r²SCAN": 535.59, "HSE06": 535.58, "PBEsol": 535.72}, "shifts": [{"from": "the substrate's own line", "eV": {"r²SCAN": -0.45, "HSE06": -0.46, "PBEsol": -0.46}, "initial-state_part_in_r²SCAN_eV": -0.43, "final-state_part_in_r²SCAN_eV": -0.02}], "in_r²SCAN": {"bader_charge_without_and_with_the_hole_e": [-1.29, -0.79], "correction_for_the_hole's_images_already_included_eV": 3.15}}, {"line": "O 1s", "atom": "O7", "which_is": "surface O bonded to 2 Hf, and to Hf of the species", "atoms_like_it_with_itself": 1, "bond_lengths_ang": {"Hf": [2.07, 2.13], "species Hf": [1.98]}, "height_over_the_clean_face's_outermost_heavy_atom_ang": 0.2, "binding_energy_eV": {"r²SCAN": 536.14, "HSE06": 536.15, "PBEsol": 536.26}, "shifts": [{"from": "the substrate's own line", "eV": {"r²SCAN": 0.09, "HSE06": 0.11, "PBEsol": 0.08}, "initial-state_part_in_r²SCAN_eV": -0.05, "final-state_part_in_r²SCAN_eV": 0.14}], "in_r²SCAN": {"bader_charge_without_and_with_the_hole_e": [-1.27, -0.78], "correction_for_the_hole's_images_already_included_eV": 3.14}}, {"line": "Hf 4f7/2", "atom": "Hf8", "which_is": "surface Hf bonded to 6 O, and to Cl of the species", "atoms_like_it_with_itself": 1, "bond_lengths_ang": {"O": [1.99, 2.06, 2.07, 2.18, 2.18, 2.23], "species Cl": [2.98]}, "height_over_the_clean_face's_outermost_heavy_atom_ang": -1.1, "binding_energy_eV": {"r²SCAN": 22.27, "HSE06": 22.26, "PBEsol": 21.9}, "shifts": [{"from": "the substrate's own line", "eV": {"r²SCAN": 0.16, "HSE06": 0.16, "PBEsol": 0.14}, "initial-state_part_in_r²SCAN_eV": 0.06, "final-state_part_in_r²SCAN_eV": 0.1}], "in_r²SCAN": {"bader_charge_without_and_with_the_hole_e": [2.63, 2.77], "correction_for_the_hole's_images_already_included_eV": 3.0}}, {"line": "Hf 4f7/2", "atom": "Hf9", "which_is": "surface Hf bonded to 5 O, and to Cl of the species", "atoms_like_it_with_itself": 1, "bond_lengths_ang": {"O": [1.95, 2.02, 2.11, 2.13, 2.47], "species Cl": [2.57]}, "height_over_the_clean_face's_outermost_heavy_atom_ang": -0.6, "binding_energy_eV": {"r²SCAN": 22.33, "HSE06": 22.33, "PBEsol": 21.96}, "shifts": [{"from": "the substrate's own line", "eV": {"r²SCAN": 0.21, "HSE06": 0.23, "PBEsol": 0.21}, "initial-state_part_in_r²SCAN_eV": 0.11, "final-state_part_in_r²SCAN_eV": 0.1}], "in_r²SCAN": {"bader_charge_without_and_with_the_hole_e": [2.6, 2.73], "correction_for_the_hole's_images_already_included_eV": 3.06}}], "agreement_of_the_functionals": {"shifts_whose_sign_they_agree_on": 9, "shifts_whose_sign_they_disagree_on": 0, "other_shifts_within_0.1_eV_of_zero_in_one_or_more": 1, "their_mean_span": "0.03 eV, or 3% of the shifts' mean size"}, "clean_face's_top_atoms'_binding_energies_in_r²SCAN_eV": ["O bonded to 2 Hf, 0.3 Å deep: 535.15", "Hf bonded to 5 O, 0.9 Å deep: 22.14", "Hf bonded to 6 O, 1.1 Å deep: 21.97", "O bonded to 3 Hf, 1.7 Å deep: 536.33", "O bonded to 4 Hf, 2.0 Å deep: 536.36", "O bonded to 4 Hf, 2.6 Å deep: 536.13"], "structure": {"about": "In Å, with z along the outward normal. The atoms with lines are numbered, and the rest of the species and the slab's nearest atoms follow.", "cell_ang": [[10.179, 0.0, 0.0], [0.0, 10.368, 0.0], [0.0, 0.0, 24.0]], "atoms": ["Hf1 0.00 0.00 0.00", "Cl2 -2.02 -1.62 -0.88", "Cl3 2.53 0.27 0.43", "Cl4 -0.17 -0.57 2.27", "Hf5 -3.31 0.22 -2.22", "O6 0.64 1.31 -1.39", "O7 0.74 -1.37 -1.23", "Hf8 0.12 -2.80 -2.59", "Hf9 2.38 -0.30 -2.08", "Cl -2.07 1.37 0.02", "O -4.62 1.35 -1.41", "O 4.01 -1.34 -1.81", "O -1.91 1.30 -3.08", "O 0.98 -4.18 -1.45", "O 3.14 1.30 -3.05", "Hf -0.37 2.54 -2.63", "O -1.61 -3.82 -3.05", "O 1.61 -1.55 -3.58", "O -3.70 -1.47 -3.43", "O -4.25 1.04 -4.00", "O 1.00 -4.12 -4.07", "O -0.92 -1.72 -4.24", "O 0.75 1.12 -4.09", "O -1.44 3.94 -1.74", "O 1.20 -6.70 -3.52", "Hf 2.21 -5.29 -2.44", "Hf -5.56 2.62 -2.60", "O -4.15 -4.09 -1.48", "Hf -2.71 2.12 -4.92", "Hf 2.52 -3.00 -4.98", "Hf -2.48 -2.91 -4.83", "O -5.97 -1.95 -4.53", "Hf -4.91 -0.47 -5.29", "O 3.44 -3.95 -3.17"]}, "run_times": ["the ground state of a slab in VASP, in PBEsol and then r²SCAN and then HSE06, with its answer to a field (101 atoms): 1,312 s on 16 vCPUs (AMD EPYC).", "a core hole of a slab in VASP, in PBEsol and then r²SCAN and then HSE06, 9 runs (101 atoms): 1,082 to 2,397 s each on 16 vCPUs (AMD EPYC, Intel Xeon)."]}